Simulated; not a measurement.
{"formula": "Sc6C2Se3S", "space_group": "C2/m", "property": "plasma frequency and Fermi velocity", "method": {"name": "r²SCAN", "program": "The DFT code and BoltzTraP2 26.3.1", "known_error": "In our tests on 28 metals, its plasma frequencies missed the measured ones by 13% in the median and were mostly too high, most of all in the magnets Fe and FeSn, at 1.7 and 2.6 times the measured."}, "notes": ["BoltzTraP2 interpolated the bands from 286 irreducible k-points. The sums over the Fermi surface are at 300 K, without spin–orbit coupling. The plasma frequency is Drude's, unscreened. All electrons are taken to have one mean free path λ, which isn't calculated. Correlations that make electrons heavier are left out."], "structure": {"cell": {"a": 6.228, "b": 10.785, "c": 6.495, "beta": 108.71}, "sites": [["Sc", "4i", 0.2067, 0, 0.2034], ["Sc", "8j", 0.2498, 0.3191, 0.2065], ["C", "4g", 0, 0.1672, 0], ["Se", "2c", 0, 0, 0.5], ["Se", "4h", 0, 0.3397, 0.5], ["S", "2b", 0, 0.5, 0]], "relaxed_in": "r²SCAN", "starting_structure": "a calculated one from the Alexandria database"}, "values": {"plasma_frequency_eV": 3.45, "rms_fermi_velocity_1e5_m_per_s": 4.78, "resistivity_times_mean_free_path_1e-16_ohm_m2": 20.5, "lowest_plasma_frequency_eV": 2.34, "highest_plasma_frequency_eV": 3.95, "resistivity_times_mean_free_path_along_best_axis_1e-16_ohm_m2": 16.0, "resistivity_times_mean_free_path_along_worst_axis_1e-16_ohm_m2": 41.3}, "ground_state": {"method": "r²SCAN", "program": "dft", "energy_above_hull_meV_per_atom": 0, "magnetic_order": "none"}, "notes_on_the_results": {"notes": ["The plasma frequency is 3.95 eV along b, 3.82 at 2° from a and 2.34 at 2° from the normal to the ab plane, with a root mean square of 3.45. On their own k-mesh, these sums have 0.34 states per eV and atom at the Fermi level.", "The resistivity times λ is 16.0 × 10⁻¹⁶ Ω m² along b, 16.8 along a and 41.3 normal to the ab plane, with a harmonic mean of 20.5."]}, "run_times": {"this_property": ["r²SCAN single point with band energies, 3 runs (12 atoms, 240 k-points): from 13 s (bands at 129 k-points) to 19 s (bands at 320 k-points) on 16 vCPUs (AMD EPYC), summing to 47 s.", "BoltzTraP2, band interpolation and Boltzmann transport, 2 runs (12 atoms, 3 bands): 3 s (129 irreducible k-points) and 4 s (286 irreducible k-points) on 4 vCPUs (AMD EPYC).", "Together these used 13 vCPU-minutes."]}}